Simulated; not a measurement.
{"formula": "NaHgNpCl6", "space_group": "P312", "property": "magnetic ground state among collinear orders", "method": {"name": "r²SCAN+rVV10", "program": "dft", "known_error": "On compounds of Ce, Yb and the actinides in our tests, it told rightly whether a magnet has a net moment or is an antiferromagnet in 29 of 41, and gave moments to 30 of 43 that have no magnetic order."}, "notes": ["The moments are spins alone, and a site's is that within a sphere whose radius is about 0.4 of its atom's shortest bond.", "The values with spin–orbit coupling rest on a further run, with no atom moved and the spins started along c. All the others leave it out. A small change in an actinide's spin doesn't show that the coupling matters little.", "A partly filled 5f shell has several states in r²SCAN, and a calculation can end in one that is up to 0.1 eV per atom above the lowest, with another gap and another ranking of the magnetic orders.", "The moments on neptunium are the spins alone, without the orbital moment, which opposes the spin and is usually as large or larger. The real moments on neptunium, and their order, may be quite different, or they may vanish.", "The fillings of the 5f orbitals in these states weren't compared, so some of the difference between them may not be a coupling of the spins.", "r²SCAN puts the filled 5f levels of neptunium too high and the empty ones too low, so the real gap may be much wider than r²SCAN's, as it was by 1.5 to 2 eV in our tests of three dioxides.", "The ground state's two gaps alone don't show whether spin–orbit coupling has inverted the bands.", "With spin–orbit coupling a gap in r²SCAN+rVV10 is usually too narrow, unless the bands are inverted, so it needn't be nearer the real one than the gap without."], "caution": "Some of these results are doubtful; see the notes after them.", "structure": {"cell": {"a": 6.902, "c": 6.098}, "sites": [["Na", "1a", 0, 0, 0], ["Hg", "1d", "1/3", "2/3", 0.5], ["Np", "1e", "2/3", "1/3", 0], ["Cl", "6l", 0.3474, 0.0226, 0.7559]], "relaxed_in": "r²SCAN+rVV10", "starting_structure": "a calculated one from the Alexandria database"}, "values": {"magnetic_order": "ferromagnetic", "kind_of_order_is_decided_in_this_method": true, "net_moment_μB_per_formula_unit": 4.0, "magnetisation_T": 0.19, "site_moments_μB": {"Hg": 0.28, "Np": 3.1}, "with_spin_orbit": {"sizes_of_spin_moments_μB": {"Hg": 0.29, "Np": 2.93}, "net_spin_moment_μB_per_formula_unit": 3.86}, "without_it_on_the_same_k_points": {"sizes_of_spin_moments_μB": {"Hg": 0.28, "Np": 3.1}, "net_spin_moment_μB_per_formula_unit": 4.0}, "list_of_orders": [{"order": "parallel spins", "energy_meV_per_magnetic_atom": 0}, {"order": "spins opposed in none of the Np–Np pairs at 6.10 Å and 1/3 at 6.90 Å", "energy_meV_per_magnetic_atom": 19.9}, {"order": "spins opposed in none of the Np–Np pairs at 6.10 Å and 2/3 at 6.90 Å", "energy_meV_per_magnetic_atom": 36}, {"order": "spins opposed in all of the Np–Np pairs at 6.10 Å and 2/3 at 6.90 Å", "energy_meV_per_magnetic_atom": 101}]}, "ground_state": {"method": "r²SCAN+rVV10", "program": "dft", "energy_above_hull_meV_per_atom": 124}, "notes_on_the_results": {"notes": ["By their coarse meshes of k-points, the list's energies can be several meV off.", "The crystal's relaxation moved far from the starting structure.", "The crystal's strongest bonds, judged by their lengths, formed layers before its relaxation, and now form a three-dimensional network.", "This is the lowest state found from nine collinear starts. The list's distances and energies, per Np, are from rougher runs with fewer k-points, on the structure relaxed from parallel spins. With the two compared states relaxed and with the full k-points, the best other state of short period (spins opposed in none of the pairs at 6.10 Å and 2/3 at 6.90 Å) lies 28 meV per Np higher. An order that turns over less often, as with two layers up and two down, or unevenly, as with one spin in four, lies closer to parallel spins, at +15.1 meV per Np with the full k-points, but isn't counted as the best other state. The list leaves out further states, from +104 up."]}}